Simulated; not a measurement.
{"formula": "CaMg30FeO32", "space_group": "P4/mmm", "property": "relaxed structure and formation energy", "method": {"name": "r²SCAN+U (U = 2.5 eV on Fe)", "program": "dft", "known_error": "On oxides and halides with a U in our tests, it missed measured formation enthalpies by 0.03 eV per atom and volumes by 1% on average. Its competing phases and elements may have used any of our builds. Put on one zero, their energies agreed within 0.13 meV per atom in nine of ten, but about one magnetic run in fifty ended in another state."}, "notes": ["A learned potential took the relaxation's first steps, and DFT finished it. No distortion of lower symmetry was looked for, except any that an order of spins or orbitals brings, so the crystal may be unstable against one.", "The hull is built from a list of measured and predicted phases of these elements, in the same method. Most of those were relaxed by a learned potential and then loosely by DFT, which in a few left the potential's cell as it was.", "The energies of the metals with a U, and of O₂, F₂ and Cl₂, each have a shift that is fitted to measured formation enthalpies.", "A label such as Mg1 counts that element's sites, in the structure's order.", "The formation energy is relative to fcc Ca, hcp Mg, Fe's fitted energy and O₂'s fitted energy.", "Our list of phases has no other structure of this formula, so none was compared.", "The relaxed crystal is itself among the listed phases, one from the Materials Project.", "In our tests on oxides, the gap in r²SCAN with a U missed measured ones by 0.5 eV on average, and was about as often too wide as too narrow.", "r²SCAN+U can choose the wrong magnetic order, or give one to a crystal that really has none."], "caution": "Some of these results are doubtful; see the notes after them.", "structure": {"cell": {"a": 8.477, "c": 8.448}, "sites": [["Ca", "1a", 0, 0, 0], ["Mg", "1c", 0.5, 0.5, 0], ["Mg", "1d", 0.5, 0.5, 0.5], ["Mg", "2e", 0, 0.5, 0.5], ["Mg", "2f", 0, 0.5, 0], ["Mg", "4j", 0.2531, 0.2531, 0], ["Mg", "4k", 0.25, 0.25, 0.5], ["Mg", "8s", 0.2547, 0, 0.253], ["Mg", "8t", 0.2506, 0.5, 0.2506], ["Fe", "1b", 0, 0, 0.5], ["O", "2g", 0, 0, 0.262], ["O", "2h", 0.5, 0.5, 0.2502], ["O", "4i", 0, 0.5, 0.251], ["O", "4l", 0.2623, 0, 0], ["O", "4m", 0.2591, 0, 0.5], ["O", "4n", 0.2522, 0.5, 0], ["O", "4o", 0.2514, 0.5, 0.5], ["O", "8r", 0.2496, 0.2496, 0.2499]], "relaxed_in": "r²SCAN+U (U = 2.5 eV on Fe)", "before_relaxation": {"source": "a calculated one from the Materials Project", "space_group": "P4/mmm", "cell": {"a": 8.577, "c": 8.556}, "sites": [["Ca", "1a", 0, 0, 0], ["Mg", "1c", 0.5, 0.5, 0], ["Mg", "1d", 0.5, 0.5, 0.5], ["Mg", "2e", 0, 0.5, 0.5], ["Mg", "2f", 0, 0.5, 0], ["Mg", "4j", 0.253, 0.253, 0], ["Mg", "4k", 0.2499, 0.2499, 0.5], ["Mg", "8s", 0.2543, 0, 0.2529], ["Mg", "8t", 0.2502, 0.5, 0.2504], ["Fe", "1b", 0, 0, 0.5], ["O", "2g", 0, 0, 0.2613], ["O", "2h", 0.5, 0.5, 0.2501], ["O", "4i", 0, 0.5, 0.2511], ["O", "4l", 0.262, 0, 0], ["O", "4m", 0.2581, 0, 0.5], ["O", "4n", 0.252, 0.5, 0], ["O", "4o", 0.2511, 0.5, 0.5], ["O", "8r", 0.2493, 0.2493, 0.2497]]}}, "values": {"formation_energy_eV_per_atom": -2.987, "energy_above_hull_meV_per_atom": 19, "band_gap_eV": 3.44, "density_g_per_cm3": 3.66, "volume_Å3_per_atom": 9.48, "magnetic_order": "ferromagnetic", "kind_of_order_is_decided_in_this_method": false, "net_moment_μB_per_formula_unit": 4.0, "dimensions_of_bonding": 3, "is_polar": false, "nearest_neighbours_Å": {"Fe–O": 2.01, "Mg–O": 2.01, "Ca–O": 2.21}, "neighbours": {"Ca": "6 O (2 at 2.21 and 4 at 2.22 Å) [CaO₆ octahedron]", "Mg1, Mg2, Mg3 and Mg4": "6 O at 2.01 to 2.14 Å [MgO₆ octahedron]", "Mg5, Mg6, Mg7 and Mg8": "6 O at 2.08 to 2.16 Å [MgO₆ octahedron, angles 88 to 94°]", "Fe": "6 O (2 at 2.01 and 4 at 2.20 Å) [FeO₆ octahedron]", "O1": "1 Fe at 2.01 Å, 4 Mg at 2.16 Å and 1 Ca at 2.21 Å", "O2, O3, O6, O7 and O8": "6 Mg at 2.08 to 2.14 Å", "O4": "5 Mg (1 at 2.01, 2 at 2.14 and 2 at 2.15 Å) and 1 Ca at 2.22 Å", "O5": "5 Mg (1 at 2.04, 2 at 2.09 and 2 at 2.12 Å) and 1 Fe at 2.20 Å"}, "shortest_distances_of_other_pairs_Å": {"Mg–Mg": 2.95, "Mg–Fe": 3.0, "Ca–Mg": 3.03}, "lowest_mixture_of_other_formulas": [{"formula": "MgO", "space_group": "Fm-3m", "share_of_atoms": 0.938, "formation_energy_eV_per_atom": -3.047, "structure_is_from": "the Materials Project"}, {"formula": "Ca2Fe2O5", "space_group": "Pnma", "share_of_atoms": 0.047, "formation_energy_eV_per_atom": -2.452, "structure_is_from": "the Materials Project"}, {"formula": "CaO", "space_group": "Fm-3m", "share_of_atoms": 0.01, "formation_energy_eV_per_atom": -3.293, "structure_is_from": "the Materials Project"}, {"formula": "Fe", "share_of_atoms": 0.005}], "energy_above_that_mixture_meV_per_atom": 19}, "notes_on_the_results": {"notes": ["Another state ties with parallel spins, which are shown by convention.", "Through its 6 O, Ca shares edges with 12 Mg, and corners with 4 Mg and 2 Fe. Through its 6 O, each Mg shares edges with 0 to 1 Ca, 10 to 12 Mg and 0 to 1 Fe, and corners with 0 to 2 Ca, 4 to 6 Mg (Mg–O–Mg 176 to 180°) and 0 to 2 Fe. Through its 6 O, Fe shares edges with 12 Mg, and corners with 2 Ca and 4 Mg.", "The lowest calculated mixture of competing phases rests on the fitted energy of Fe, with which that metal's compounds are usually off by 0.1 eV for each of its atoms, and seldom by over 0.3. Alloys and other metal-rich compounds of Fe are left out in r²SCAN+U, and one of them might lower the mixture.", "The magnetic order is undecided, since the lowest states are too close to rank with confidence. The spins lie 8.4 Å or more apart and hardly couple, so they would be paramagnetic at all but the lowest temperatures.", "Occupations of the d shells' natural orbitals, out of 1 for each spin, with U = 2.5 eV on Fe: Fe, majority 1.00 × 4, 0.99 and minority 0.99, 0.15, 0.09, 0.04 × 2.", "The electrons with a U may settle in several states, and this is the lowest that a search found in this cell.", "Whether the band gap is direct is left open, since the calculated cell is nearly 32 copies of a smaller one, whose bands it folds together."]}, "run_times": {"relaxation_and_ground_state": ["The learned potential PET-OMat, first guess at the structure, which DFT may not use (64 atoms): 18 s on 4 vCPUs (Intel Xeon).", "r²SCAN+U single point (64 atoms, 3×3×3 k-mesh, spin-polarised): 11 s on 16 vCPUs (AMD EPYC 9R45).", "r²SCAN+U single point, 12 runs: from 17 s (64 atoms, 3×3×3 k-mesh, light settings) to 2.6 min (64 atoms, 128 k-points, spin-polarised) on 4 vCPUs, summing to 13 min.", "r²SCAN+U single point, 3 runs (spin-polarised): from 4 s (128 atoms, 8 k-points, light settings) to 7 s (128 atoms, 4×4×4 k-mesh) on one H100 GPU, summing to 16 s.", "r²SCAN+U search for the lowest filling of the orbitals (64 atoms, 4 k-points, spin-polarised, light settings): 55 s on 16 vCPUs (AMD EPYC).", "r²SCAN+U search for the lowest filling of the orbitals (64 atoms, 4 k-points, spin-polarised, light settings): 29 s on 4 vCPUs (AMD EPYC 9R45).", "r²SCAN+U relaxation (64 atoms, 3×3×3 k-mesh, spin-polarised, 5 steps): 5 s on one H100 GPU.", "r²SCAN+U single point with band energies, 2 runs (64 atoms, 128 k-points, spin-polarised): 61 s (bands at 24 k-points) and 2.1 min (bands at 52 k-points) on 16 vCPUs (AMD EPYC).", "Together these used 2.1 vCPU-hours and 21 s of an H100."]}}